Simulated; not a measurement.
{"formula": "NiCo8S8", "space_group": "Fm-3m", "property": "Bader charges", "method": {"name": "r²SCAN, with Bader's analysis of the density", "program": "our DFT code", "known_error": "In our tests on over 100 crystals, our DFT code's and VASP's mean charges of an element differed by 0.01 e in the median, and by about 0.3 e at most, in perchlorates, where our DFT code's match a calculation with all the electrons."}, "notes": ["A Bader charge is not an oxidation state: in a salt it's usually smaller, and in an alloy it also counts how the atoms share the space.", "Our own script averages the atoms' charges, and gives any maximum of the density on a bond between two like atoms of a non-metal or metalloid to those atoms.", "Electrons between the atoms, as in an electride, count as an atom's unless the density has a maximum there."], "caution": "The crystal's structure or ground state is in some doubt; see the notes after the results.", "values": {"mean_charges_e": {"Ni": 0.62, "Co": 0.52, "S": -0.6}, "mean_basin_volumes_Å3": {"Ni": 10.8, "Co": 10.5, "S": 17.7}}, "structure": {"cell": {"a": 9.811}, "sites": [["Ni", "4a", 0, 0, 0], ["Co", "32f", 0.3737, 0.3737, 0.3737], ["S", "8c", 0.25, 0.25, 0.25], ["S", "24e", 0.2427, 0, 0]], "relaxed_in": "r²SCAN", "starting_structure": "a calculated one from the Open Quantum Materials Database"}, "ground_state": {"method": "r²SCAN", "program": "our DFT code", "energy_above_hull_meV_per_atom": 65, "magnetic_order": "antiferromagnetic", "kind_of_order_is_decided_in_this_method": false}, "notes_on_the_results": {"notes": ["The remaining notes are on the crystal's structure and ground state.", "The magnetic order is undecided, since the lowest states are too close to rank with confidence. DFT often gives a metal weak moments that the real one lacks, so this one's may not be real."]}, "run_times": {"this_property": ["Our DFT code, r²SCAN single point with Bader charges (17 atoms, 7×7×7 k-mesh, spin-polarised): 38 s on 16 vCPUs (AMD EPYC)."]}}